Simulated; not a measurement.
{"material": "amorphous Ti₃₇Ta₃₃Nb₃₀ oxide", "nominal_atomic_percent": {"Nb": 9.05, "O": 69.83, "Ta": 9.95, "Ti": 11.16}, "how_its_cells_were_made": "The learned potential PET-MAD-S 1.6 cooled 6 melts of about 98 atoms (starting temperature 3700 to 4400 K) at 80 to 98 K/ps, with its pressure corrected to DFT's, to 45% of their starting temperature, and then to 300 K in a few ps. VASP, in r²SCAN+rVV10 without spin, then relaxed each glass's atoms and volume at 0 K. Springs kept the hot anions from pairing. So fast a quench leaves more disorder than a real glass has, and the composition may really crystallise or unmix.", "cell": "Number 6 of 6. One cell's values scatter about the glass's.", "atoms_in_the_cell": {"Nb": 8, "O": 67, "Ta": 10, "Ti": 11}, "structure": {"method": "A learned potential's quench, last relaxed in r²SCAN+rVV10 by our DFT code.", "cubic_cell_side_angstrom": 10.602, "positions_angstrom": {"Nb": [[0.36, 8.8, 2.04], [5.3, 1.09, 4.03], [4.69, 7.33, 2.02], [2.78, 2.19, 8.66], [2.32, 7.93, 4.8], [2.36, 1.22, 2.3], [6.26, 2.99, 7.68], [8.48, 4.0, 5.6]], "O": [[0.88, 2.32, 9.16], [8.8, 3.74, 10.29], [3.61, 8.18, 3.43], [5.23, 5.91, 0.57], [4.78, 7.45, 8.96], [2.81, 3.34, 2.13], [9.95, 8.95, 6.78], [2.21, 9.33, 6.22], [6.6, 7.83, 1.91], [9.8, 2.07, 7.07], [0.43, 10.35, 8.45], [4.21, 2.19, 4.95], [5.54, 3.39, 1.42], [6.73, 1.88, 9.39], [3.41, 0.57, 8.93], [1.89, 3.77, 4.69], [0.18, 4.71, 8.85], [8.22, 3.39, 2.03], [9.32, 2.6, 4.41], [10.18, 1.73, 1.34], [7.61, 1.2, 1.04], [1.11, 7.11, 6.29], [2.45, 4.81, 7.19], [1.84, 6.28, 4.02], [0.07, 9.82, 0.51], [0.56, 8.62, 4.09], [2.41, 8.81, 9.08], [4.32, 3.05, 7.54], [1.29, 7.42, 1.14], [8.26, 9.1, 0.12], [0.1, 0.42, 5.65], [9.3, 7.92, 2.2], [0.71, 7.01, 8.64], [2.83, 5.55, 10.22], [10.41, 4.77, 3.12], [6.75, 3.41, 5.74], [4.08, 8.44, 0.73], [8.24, 10.53, 5.83], [6.16, 4.13, 9.55], [4.47, 4.86, 5.18], [8.31, 8.29, 4.48], [8.11, 5.59, 4.82], [8.2, 3.87, 7.64], [2.01, 2.19, 6.72], [7.79, 10.03, 8.19], [9.5, 10.48, 3.19], [1.16, 1.7, 3.69], [2.01, 1.16, 0.49], [8.01, 5.82, 1.95], [0.8, 4.59, 0.95], [9.2, 1.17, 9.37], [5.05, 9.68, 7.75], [6.3, 1.31, 6.98], [3.45, 5.73, 2.24], [3.54, 3.12, 10.08], [1.85, 10.04, 2.46], [6.56, 7.94, 6.42], [5.87, 5.4, 7.41], [3.82, 7.31, 6.02], [10.44, 4.27, 6.19], [7.04, 1.47, 3.53], [5.87, 6.74, 3.97], [7.41, 6.78, 9.64], [5.7, 10.16, 10.28], [4.23, 0.79, 2.54], [5.49, 10.1, 4.96], [9.69, 6.25, 0.25]], "Ta": [[4.22, 9.18, 9.39], [1.13, 8.7, 7.63], [8.83, 1.57, 2.73], [6.52, 9.82, 6.6], [5.4, 6.46, 5.86], [7.46, 0.01, 10.03], [0.57, 2.25, 5.48], [7.07, 3.04, 0.36], [1.06, 6.08, 10.35], [3.94, 4.38, 0.88]], "Ti": [[9.73, 3.23, 8.72], [5.88, 6.03, 9.26], [9.59, 9.49, 4.92], [9.5, 0.23, 7.45], [0.25, 0.9, 10.41], [0.87, 5.51, 7.2], [3.37, 3.69, 5.86], [1.66, 4.76, 3.07], [9.53, 4.72, 1.51], [7.66, 7.0, 3.42], [8.18, 7.31, 0.64]]}}, "density": {"method": "The volume that VASP's r²SCAN+rVV10 gave after the learned potential's quench.", "known_error": "It was 4% from the measured density (root mean square) in 45 oxide glasses and dense films.", "g_per_cm3": 5.78}, "thermal_conductivity": {"method": "Calculated by the harmonic theory of Allen and Feldman, in r²SCAN+rVV10 without spin, by our plane-wave PAW DFT code. That relaxed the cell's atoms again at its volume, to 0.003 eV/Å, and found its force constants by perturbation theory, at 500 eV and Γ. They were interpolated to 4×4×4 wavevectors, with the long-ranged forces of the Born charges. A mode's diffusivity sums its couplings to the others by the heat flux, and we gave that sum's delta function a Gaussian's standard deviation of 1.2 meV, which is four spacings of the lower half of the modes. The modes have Bose–Einstein statistics, and the structure is frozen at every temperature. Anharmonicity, the long free paths of sound waves, any electrons' heat and a film's interfaces are left out.", "known_error": "It usually reads low, and it failed its check on films. For about 55 bulk oxide glasses at room temperature, it gave a median 0.8 of the measured value, and 0.65 to 1.1 for eight in ten. About a quarter of those were measured as diffusivities, which we multiplied by our own heat capacities. For 19 oxide and nitride films the median was 0.8 too, but that range was 0.5 to 1.6, and it predicted the changes between one laboratory's films no better than assuming none. In–Zn and In–Ga–Zn oxides read 0.45 to 0.75, and no oxide of Hf or Zr could be checked. Other temperatures are nearly unchecked, and the cold values can be much lower still, as Si₃N₄'s was at 100 K.", "at_300_k_w_per_m_k": 0.913, "along_x_y_and_z_at_300_k_w_per_m_k": [0.878, 0.941, 0.92], "by_temperature_w_per_m_k": {"100 K": 0.414, "150 K": 0.6, "200 K": 0.738, "250 K": 0.839, "300 K": 0.913, "400 K": 1.01, "500 K": 1.06, "600 K": 1.1}}, "dielectric_response": {"method": "Perturbation theory in r²SCAN+rVV10 by our DFT code, on a shifted 2×2×2 mesh, with the ions' part from the harmonic modes at Γ. One soft mode can dominate that part in a cell.", "known_error": "These weren't themselves checked against measurements. In 356 oxide cells both constants were a median 2% above those of a method in VASP, whose static constant erred by about 25% against measured oxides. That one was 1.6 to 1.8 times too high for five of nine films with much La or Zr, and only 0.4 to 0.6 of the four highest measured constants, those of Nb₂O₅, SrTa₂O₆, LaLuO₃ and a bismuth borate.", "electronic_dielectric_constant": 5.18, "static_dielectric_constant": 28.9, "mean_born_charges_e": {"Nb": 6.4, "O": -2.66, "Ta": 6.82, "Ti": 5.37}}, "run_times": ["r²SCAN+rVV10 relaxation, perturbation theory with a field and Allen–Feldman sums in our DFT code (96 atoms): 475 s on 16 vCPUs (AMD EPYC)."]}